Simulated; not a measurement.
{"formula": "LiPd2Ge", "space_group": "Fm-3m", "property": "sound speeds, the Debye temperature, and rough estimates of the thermal conductivity", "method": {"name": "Christoffel's equation for sound, starting from the crystal as relaxed in PBEsol", "program": "dft", "run_in": "PBEsol", "by_quantity": ["Debye temperature, longitudinal speed of sound, transverse speed of sound: PBEsol, from the elastic constants"], "in_general": "The elastic constants, from strained cells in the ground state's own method, give the speeds and the Debye temperature. Cahill's model gives the conductivity of a glass, and Slack's formula a rough one for the crystal, with no scattering calculated and the anharmonicity guessed from Poisson's ratio. In our test on 51 measured crystals, with r²SCAN's elastic constants, Slack's was typically off by a factor of 2.6, either way. The ground state's own program gives the stresses. Our own scripts fit the elastic constants to them, and apply the published formulas."}, "structure": {"cell": {"a": 5.986}, "sites": [["Li", "4a", 0, 0, 0], ["Pd", "8c", 0.25, 0.25, 0.25], ["Ge", "4b", 0.5, 0.5, 0.5]], "relaxed_in": "PBEsol", "starting_structure": "a calculated one from the Materials Project"}, "values": {"longitudinal_sound_speed_of_a_polycrystal_in_km/s": 4.54, "shear_sound_speed_of_a_polycrystal_in_km/s": 1.91, "Debye_mean_of_the_sound_speeds_in_km/s": 2.0, "highest_sound_speed_in_any_direction_in_km/s": 5.2, "lowest_sound_speed_in_any_direction_in_km/s": 0.94, "acoustic_impedance_of_a_polycrystal_in_MRayl": 41.1, "Debye_temperature_from_the_elastic_constants_in_K": 251, "least_lattice_thermal_conductivity_at_300_K_by_Cahill's_model_in_W/(m_K)": 0.76, "lattice_thermal_conductivity_at_300_K_by_Slack's_formula_in_W/(m_K)": null}, "notes_on_the_results": {"notes": ["Sound, from the elastic constants by the DFT code's PBEsol: in a polycrystal 4.54 km/s lengthwise and 1.91 in shear, from a bulk modulus of 143 GPa, a shear modulus of 33.2 GPa and a density of 9.05 g/cm³. Its acoustic impedance is 41.1 MRayl.", "The three waves' speeds in km/s are 4.11, 2.91 and 2.91 along a. Over all directions they range from 0.94 to 5.20.", "Debye temperature: 251 K, from a mean speed of 2.00 km/s, which is over the single crystal's directions and weights the slowest waves most.", "Cahill's model gives 0.76 W/(m K) at 300 K for the conductivity that its lattice would have as a glass, which is roughly the least that it could have.", "In PBEsol it is a metal, whose electrons carry and scatter heat, so Slack's estimate is left out."]}, "run_times": {"this_calculation": ["PBEsol relaxation in a fixed cell for the elastic constants, 2 runs (4 atoms, 18×18×18 k-mesh): 7 s (1 step) and 13 s (3 steps) on 16 vCPUs."]}}